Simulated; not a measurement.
{"formula": "CaPdF5", "space_group": "Immm", "property": "infrared spectrum", "method": {"name": "r²SCAN, from the harmonic vibrations at Γ and the Born charges, with those charges from Berry phases, and with the electronic permittivity in HSE06", "program": "dft", "known_error": "In our tests of r²SCAN on 200 measured infrared and Raman lines of 41 crystals, half of the frequencies were within 1.6% and nine in ten within 7%, soft ones worst, but no intensity was compared with a measurement; none of those tests was on a magnet."}, "notes": ["By symmetry, the optical modes are 2Ag + B1g + B2g + 2B3g, seen in Raman spectra alone; and 4B1u + 4B2u + 4B3u, seen in infrared spectra alone.", "Only a few kinds of bond are examined in naming a mode's motion, so it may also stretch others.", "The magnetic order has less symmetry than the atoms, and the modes are averaged over its domains, so any splitting that it causes is left out.", "The lines are at their harmonic, transverse frequencies, and a negative one is imaginary. Stability away from Γ wasn't calculated. Intensities are areas, averaged over directions and for a mole of the formula as it's written. A relative one has the largest as 100, and is null where symmetry forbids the line. Brackets give the direction of the field that is absorbed. Only the main shares of the kinetic energy are given.", "The remaining notes are on the crystal's structure and ground state.", "r²SCAN can choose the wrong magnetic order, or give one to a crystal that really has none."], "caution": "Some of these results are doubtful; see the notes after them.", "structure": {"cell": {"a": 4.161, "b": 6.363, "c": 8.238}, "sites": [["Ca", "2a", 0, 0, 0], ["Pd", "2c", 0.5, 0.5, 0], ["F", "2d", 0.5, 0, 0.5], ["F", "4h", 0, 0.3094, 0.5], ["F", "4i", 0, 0, 0.2644]], "relaxed_in": "r²SCAN", "starting_structure": "a calculated one from the Alexandria database"}, "values": {"infrared_active_lines": 12, "strongest_line_cm-1": 559, "its_intensity_km_per_mol": 712, "total_intensity_km_per_mol": 2328, "highest_polar_longitudinal_frequency_cm-1": 678, "lines": [{"frequency_cm-1": -20, "symmetry": "B3g", "relative_intensity": null, "raman_active": true, "kinetic_energy": "F 100%"}, {"frequency_cm-1": 26, "symmetry": "B2u (∥ b)", "relative_intensity": 21, "raman_active": false, "kinetic_energy": "Ca 51%, F 48%"}, {"frequency_cm-1": 116, "symmetry": "B2g", "relative_intensity": null, "raman_active": true, "kinetic_energy": "F 100%"}, {"frequency_cm-1": 128, "symmetry": "B3u (∥ a)", "relative_intensity": 13, "raman_active": false, "kinetic_energy": "Ca 68%, F 22%"}, {"frequency_cm-1": 183, "symmetry": "B2u (∥ b)", "relative_intensity": 6, "raman_active": false, "kinetic_energy": "F 79%, Ca 20%"}, {"frequency_cm-1": 196, "symmetry": "B1u (∥ c)", "relative_intensity": 0, "raman_active": false, "kinetic_energy": "F 97%"}, {"frequency_cm-1": 202, "symmetry": "B1g", "relative_intensity": null, "raman_active": true, "kinetic_energy": "F 100%"}, {"frequency_cm-1": 213, "symmetry": "B3g", "relative_intensity": null, "raman_active": true, "kinetic_energy": "F 100%"}, {"frequency_cm-1": 216, "symmetry": "B3u (∥ a)", "relative_intensity": 0, "raman_active": false, "kinetic_energy": "F 74%, Pd 20%"}, {"frequency_cm-1": 237, "symmetry": "B2u (∥ b)", "relative_intensity": 2, "raman_active": false, "kinetic_energy": "F 65%, Pd 23%"}, {"frequency_cm-1": 242, "symmetry": "B1u (∥ c)", "relative_intensity": 8, "raman_active": false, "kinetic_energy": "F 79%, Ca 16%"}, {"frequency_cm-1": 282, "symmetry": "B3u (∥ a)", "relative_intensity": 24, "raman_active": false, "kinetic_energy": "F 80%"}, {"frequency_cm-1": 302, "symmetry": "B1u (∥ c)", "relative_intensity": 15, "raman_active": false, "kinetic_energy": "Ca 63%, Pd 29%"}, {"frequency_cm-1": 432, "symmetry": "Ag", "relative_intensity": null, "raman_active": true, "kinetic_energy": "F 100%", "motion": "stretches Pd–F"}, {"frequency_cm-1": 500, "symmetry": "B2u (∥ b)", "relative_intensity": 57, "raman_active": false, "kinetic_energy": "F 68%, Pd 32%", "motion": "stretches Pd–F"}, {"frequency_cm-1": 547, "symmetry": "B3u (∥ a)", "relative_intensity": 80, "raman_active": false, "kinetic_energy": "F 85%, Pd 15%", "motion": "stretches Pd–F"}, {"frequency_cm-1": 559, "symmetry": "B1u (∥ c)", "relative_intensity": 100, "raman_active": false, "kinetic_energy": "F 77%, Pd 22%", "motion": "stretches Pd–F"}, {"frequency_cm-1": 586, "symmetry": "Ag", "relative_intensity": null, "raman_active": true, "kinetic_energy": "F 100%", "motion": "stretches Pd–F"}]}, "ground_state": {"method": "r²SCAN", "program": "dft", "energy_above_hull_meV_per_atom": 56, "magnetic_order": "antiferromagnetic"}, "notes_on_the_results": {"notes": ["Those differ slightly, which adds to the error of any difference between the runs, and can by itself fail a check.", "The field's k-mesh was a little too coarse. So HSE06's response is corrected by half of the change that PBEsol+U shows from that mesh to a converged one, since HSE06's electronic permittivity changed by about that share in our tests. Uncorrected, the mean electronic permittivity is 3.09. In our tests HSE06's electronic permittivity was 5% below the measured one in MnO, and 7 to 25% below PBEsol+U's in four oxides.", "The Born charges, as means over directions and each element's atoms, are 2.67 for Ca, 3.01 for Pd and −1.14 for F. A line's dipole needn't follow from the mean Born charges, since their principal values run from −3.00 to −0.40 for F.", "The polar mode at 26 cm⁻¹ is so soft that a small error in the forces would move it far.", "The lowest vibration at Γ, at 20i cm⁻¹, is too near zero to tell whether the crystal would distort.", "The remaining notes are on the crystal's structure and ground state.", "Another structure of this formula, one built by analogy with a form of CaNiF₅, in space group C2/c, lies 31 meV per atom below the crystal.", "Without a U, the gap in r²SCAN of a compound with moments on an open d shell can be several times too narrow."]}, "run_times": {"this_property": ["r²SCAN finite-difference Γ-point phonons with their ground state, 2 runs (14 atoms, spin-polarised): 6.5 min (192 k-points) and 14 min (720 k-points) on 16 vCPUs (Intel Xeon).", "r²SCAN single point with Berry-phase polarisation, 14 runs (14 atoms, 7×7×7 k-mesh, spin-polarised): 16 to 83 s each on 16 vCPUs (Intel Xeon), summing to 12 min.", "HSE06 single point (14 atoms, 45 k-points, spin-polarised): 44 s on 16 vCPUs (Intel Xeon).", "HSE06 DFPT permittivity and Born charges with their ground state (14 atoms, 45 k-points, spin-polarised): 31 min on 32 vCPUs (Intel Xeon).", "PBEsol+U single point, 4 runs (14 atoms, spin-polarised): from 9 s (48 k-points) to 19 s (30 k-points, light settings) on 4 vCPUs, summing to 55 s.", "PBEsol+U single point (14 atoms, 192 k-points, spin-polarised): 12 s on 16 vCPUs (Intel Xeon).", "PBEsol+U search for the lowest filling of the orbitals, 2 runs (14 atoms, 15 k-points, spin-polarised, light settings): 6 to 8 s each on 4 vCPUs.", "PBEsol+U single point with band energies, 3 runs (14 atoms, 192 k-points, spin-polarised): from 9 s (bands at 47 k-points) to 16 s (bands at 107 k-points) on 16 vCPUs (Intel Xeon), summing to 39 s.", "PBEsol+U DFPT permittivity and Born charges with their ground state (14 atoms, 45 k-points, spin-polarised): 2.1 min on 16 vCPUs (Intel Xeon).", "PBEsol+U DFPT permittivity and Born charges with their ground state (14 atoms, 120 k-points, 280-point k-mesh for the density and further k-points of its own for the field's response, spin-polarised): 4.0 min on 16 vCPUs (Intel Xeon).", "Together these used 28 vCPU-hours."]}}